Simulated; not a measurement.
{"formula": "BaRuIn3", "space_group": "Pm-3m", "property": "magnetic ground state among collinear orders", "method": {"name": "r²SCAN", "program": "dft", "known_error": "On metals with no moment on V to Ni or in an f shell in our tests, it told rightly whether a magnet has a net moment or is an antiferromagnet in 4 of 7, gave moments to 7 of 18 that have no magnetic order, and made weak magnets' moments several times too large. Its competing phases and elements may have used any of our builds. Put on one zero, their energies agreed within 0.13 meV per atom in nine of ten, but about one magnetic run in fifty ended in another state."}, "notes": ["The moments are spins alone, and a site's is that within a sphere whose radius is about 0.4 of its atom's shortest bond."], "caution": "Some of these results are doubtful; see the notes after them.", "structure": {"cell": {"a": 5.186}, "sites": [["Ba", "1a", 0, 0, 0], ["Ru", "1b", 0.5, 0.5, 0.5], ["In", "3c", 0, 0.5, 0.5]], "relaxed_in": "r²SCAN", "starting_structure": "a calculated one from the Alexandria database"}, "values": {"magnetic_order": "ferromagnetic", "kind_of_order_is_decided_in_this_method": true, "net_moment_μB_per_formula_unit": 0.53, "magnetisation_T": 0.044, "site_moments_μB": {"Ba": 0.07, "Ru": 0.26}, "spin_polarisation_at_fermi_level_percent": -20, "list_of_orders": [{"order": "parallel spins", "energy_meV_per_magnetic_atom": 0}, {"order": "no moments", "energy_meV_per_magnetic_atom": 12.5}]}, "ground_state": {"method": "r²SCAN", "program": "dft", "energy_above_hull_meV_per_atom": 63}, "notes_on_the_results": {"notes": ["By their coarse meshes of k-points, the list's energies can be several meV off.", "The polarisation is averaged over about 0.1 eV, and is negative since it favours the minority spin.", "DFT often gives a metal weak moments that the real one lacks, so this one's may not be real.", "This is the lowest state found from six collinear starts. The list's distances and energies, per Ru, are from rougher runs with fewer k-points, on the structure relaxed from parallel spins. With the full k-points, and relaxed only where that promised a gain, the best other state lies 5.9 meV per Ru higher."]}}